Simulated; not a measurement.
{"formula": "C10H20N4O4S", "space_group": "P-1", "property": "Bader charges", "method": {"name": "r²SCAN+rVV10, with Bader's analysis of the density", "program": "our DFT code", "known_error": "In our tests on over 100 crystals, our DFT code's and VASP's mean charges of an element differed by 0.01 e in the median, and by about 0.3 e at most, in perchlorates, where our DFT code's match a calculation with all the electrons."}, "notes": ["Sites are numbered by element in the order of the structure's list, and are given only where an element's atoms differ by 0.05 e or more.", "A Bader charge is not an oxidation state: in a salt it's usually smaller, and in an alloy it also counts how the atoms share the space.", "Our own script averages the atoms' charges, and gives any maximum of the density on a bond between two like atoms of a non-metal or metalloid to those atoms.", "The remaining notes are on the crystal's structure and ground state.", "The gap in r²SCAN+rVV10 is typically 20 to 30% too narrow, by our tests."], "structure": {"cell": {"a": 3.865, "b": 11.713, "c": 15.387, "alpha": 70.17, "beta": 88.13, "gamma": 91.72}, "sites": [["C", "2i", 0.0109, 0.3079, 0.5562], ["C", "2i", 0.1812, 0.3167, 0.4642], ["C", "2i", 0.217, 0.9475, 0.8947], ["C", "2i", 0.276, 0.197, 0.4537], ["C", "2i", 0.2789, 0.9739, 0.7923], ["C", "2i", 0.3244, 0.3934, 0.917], ["C", "2i", 0.3936, 0.2168, 0.3541], ["C", "2i", 0.4181, 0.6815, 0.2031], ["C", "2i", 0.4131, 0.8674, 0.7683], ["C", "2i", 0.5053, 0.1038, 0.3347], ["H", "1a", 0, 0, 0], ["H", "1g", 0, 0.5, 0.5], ["H", "2i", 0.008, 0.3653, 0.41], ["H", "2i", 0.0519, 0.1327, 0.4744], ["H", "2i", 0.0394, 0.0053, 0.7577], ["H", "2i", 0.1583, 0.7703, 0.2769], ["H", "2i", 0.1436, 0.8369, 0.1562], ["H", "2i", 0.1835, 0.257, 0.3086], ["H", "2i", 0.2043, 0.4128, 0.0407], ["H", "2i", 0.2243, 0.7903, 0.7933], ["H", "2i", 0.3019, 0.0312, 0.3589], ["H", "2i", 0.2673, 0.9325, 0.626], ["H", "2i", 0.411, 0.378, 0.4535], ["H", "2i", 0.3525, 0.1639, 0.1941], ["H", "2i", 0.357, 0.4754, 0.734], ["H", "2i", 0.4471, 0.2858, 0.0461], ["H", "2i", 0.3864, 0.5846, 0.3388], ["H", "2i", 0.478, 0.1561, 0.5013], ["H", "2i", 0.3922, 0.7145, 0.6672], ["H", "2i", 0.4353, 0.7649, 0.0645], ["H", "2i", 0.4597, 0.0531, 0.7663], ["O", "2i", 0.039, 0.7901, 0.3807], ["O", "2i", 0.0639, 0.0302, 0.9179], ["O", "2i", 0.0825, 0.59, 0.4354], ["O", "2i", 0.31, 0.852, 0.9522], ["N", "2i", 0.2281, 0.769, 0.2118], ["N", "2i", 0.3292, 0.3625, 0.0082], ["N", "2i", 0.5048, 0.5918, 0.2768], ["N", "2i", 0.4773, 0.3095, 0.8847], ["S", "2i", 0.1439, 0.5212, 0.8508]], "relaxed_in": "r²SCAN+rVV10", "starting_structure": "a measured one from the Crystallography Open Database"}, "values": {"mean_charges_e": {"C": 0.61, "H": 0.22, "O": -1.27, "N": -1.33, "S": -0.04}, "charges_of_unlike_sites_e": {"C1": 1.68, "C2": -0.01, "C3": 1.68, "C4": 0.03, "C5": -0.01, "C6": 0.81, "C7": 0.03, "C8": 1.83, "C9": 0.04, "C10": 0.03, "H1": 0.66, "H2": 0.65, "H3": 0.02, "H4": 0.01, "H5": 0.05, "H6": 0.53, "H7": 0.52, "H8": -0.01, "H9": 0.48, "H10": 0.0, "H11": 0.01, "H12": 0.0, "H13": 0.03, "H14": -0.01, "H15": 0.48, "H16": 0.5, "H17": 0.51, "H18": 0.02, "H19": -0.02, "H20": 0.52, "H21": 0.05, "N1": -1.36, "N2": -1.3, "N3": -1.33, "N4": -1.34}, "mean_basin_volumes_Å3": {"C": 7.0, "H": 4.8, "O": 17.2, "N": 15.4, "S": 29.8}}, "ground_state": {"method": "r²SCAN+rVV10", "program": "our DFT code", "energy_above_hull_meV_per_atom": 96, "magnetic_order": "none"}, "notes_on_the_results": {"notes": ["The remaining notes are on the crystal's structure and ground state.", "Its volume ends 6% smaller than in the measured structure from which it began. The calculation leaves out thermal and zero-point expansion."]}, "run_times": {"this_property": ["Our DFT code, r²SCAN+rVV10 single point with Bader charges (78 atoms, 60 k-points): 40 s on 16 vCPUs (AMD EPYC)."]}}